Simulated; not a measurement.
{"formula": "SrCaZn3", "space_group": "Cmcm", "property": "orbital make-up of the electronic states", "method": {"name": "r²SCAN, with Löwdin's projections of the states", "program": "our DFT code", "known_error": "In our tests on 61 crystals, our DFT code and VASP agreed within 0.05 eV on a centre and 1 point on a share nine times in ten, but another choice of orbitals often changes a share by 10 to 60% of itself, and typically moves a centre by 0.1 eV, or by 0.3 for an early metal's d and 0.7 for a metal's p."}, "notes": ["Our DFT code projects the states on free atoms' orbitals, made orthogonal by Löwdin's method, and our own script averages over energy, so counts and shares are approximate.", "A shell's centre is the mean energy of the middle 80% of its filled states, over all its element's atoms, and its marks are the means around their 10% and 90% points. Its count includes its share of the bonds, so a formally empty shell has one too.", "In our tests against measurement (in arXiv:1505.05245 and arXiv:2007.11150), r²SCAN put the d states of Zn and Cd 1.6 to 3.2 eV too high.", "Energies are from the Fermi level, and states are counted down to −17 eV. A shell may have gaps between its marks, so its centre is a mean and needn't be a level. Weight in a distant band can pull a mark far out, and the centre too.", "Densities of states are of both spins, and are converged to about 5%, except beside narrow peaks and in dips. Those at the Fermi level are averaged over about 0.1 eV, so beside a steep edge they take in its tail.", "The empty d shells of Sr and Ca are projected on for the shares, and not for the counts.", "The d shells of Sr and Ca are wide enough to take in part of the neighbours' states, so their weight at the Fermi level can be too high."], "caution": "Some of these results are doubtful; see the notes after them.", "values": {"filled_shells": {"Zn 3d": {"electrons_per_atom": 10.0, "centre_eV": -7.35, "lower_mark_eV": -7.7, "upper_mark_eV": -7.0}}, "states_at_the_fermi_level_per_eV_per_atom": 0.73, "mean_states_per_eV_per_atom_in_ranges_from_the_fermi_level": {"−1.5 to 0 eV": 0.5, "−0.3 to 0 eV": 0.67, "0 to 0.3 eV": 0.75, "0 to 1.5 eV": 0.67}, "shares_at_the_fermi_level_percent": {"Sr 4d": 26, "Ca 3d": 21, "the rest": 53}, "states_at_the_fermi_level_per_eV_per_atom_of_its_element": {"Sr 4d": 0.95, "Ca 3d": 0.76, "Zn 3d": 0.006}}, "structure": {"cell": {"a": 4.232, "b": 26.843, "c": 4.489}, "sites": [["Sr", "4c", 0, 0.072, 0.25], ["Ca", "4c", 0, 0.794, 0.25], ["Zn", "4c", 0, 0.3786, 0.25], ["Zn", "4c", 0, 0.4755, 0.25], ["Zn", "4c", 0, 0.6705, 0.25]], "relaxed_in": "r²SCAN", "starting_structure": "a calculated one from the Alexandria database"}, "ground_state": {"method": "r²SCAN", "program": "our DFT code", "energy_above_hull_meV_per_atom": 25, "magnetic_order": "none"}, "notes_on_the_results": {"notes": ["Within 1.5 eV of the Fermi level the density of states, per eV and atom and averaged over about 0.1 eV, is highest (0.76) at +0.20 eV. Within 1.5 eV of the Fermi level it is lowest (0.32) at the lower end of that range.", "The rest of the states lies in shells that aren't named, such as most elements' outer s, or in no orbital, as between the atoms. At the Fermi level it is so large that the named shells are a poor description. Most metals' empty p shells aren't projected on, so their neighbours' counts and shares take in part of that weight."]}, "run_times": {"this_property": ["Our DFT code, r²SCAN single point with density of states, 2 runs (10 atoms, 648 k-points, 3,840-point k-mesh for the density of states): 44 s each on 16 vCPUs (AMD EPYC).", "Of these, the runs added for the analysis of the shells (methods run: r²SCAN) used 12 vCPU-minutes.", "Of these, the runs added for the analysis of the Fermi level (methods run: r²SCAN) used 12 vCPU-minutes.", "A calculation may also rest on runs that weren't added for it."]}}